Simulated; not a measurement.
{"step": "PtCl2(CO)2* → PtCl(CO)2* + Cl*", "covered_by": "N(CH3)2*, 6 in the cell, or 3.8 a nm²", "face": "PtSi(011)", "about": "Part of a network of reactions for the thermal atomic layer deposition of PtSi on itself. The slab was cut from the crystal at rev-vdW-DF2's lattice (a = 5.657, b = 3.626, c = 5.967 Å), and is 8.2 Å thick, with its lowest 50% of atoms held and Si outermost. In rev-vdW-DF2 it had the lowest surface energy of 37 endings of 9 low-index faces that aren't polar, each in its smallest cell, at chemical potentials midway between those of the film's equilibria with its two neighbouring solids. In rev-vdW-DF2's tests of this slab with Cl, CO and an adatom, a finer k-mesh than the energies' moved an energy of adsorption by up to 0.02 eV (1.4%), and more held layers by 0.11 eV (9.7%), where the percentages are of those energies' mean size.", "method": "Plane-wave PAW DFT in our DFT code. rev-vdW-DF2 made the structures and vibrations, from starts that learned potentials proposed, and r²SCAN+rVV10, optB88-vdW and RPBE are single points on those structures. optB88-vdW is close kin to rev-vdW-DF2, so their agreement shows little. RPBE has no dispersion, so it binds large fragments too weakly, to the slab and to each other. A star marks what is adsorbed. Energies are electronic, with no zero-point energy unless they say so. PET-MAD ran with D3 dispersion. The slab is Pt48Si48, with its lowest 48 atoms held, in a cell of 1.58 nm² by 27.5 Å, with a dipole correction. Its k-mesh is 2×2 shifted for structures and 2×2 shifted for energies, which are extrapolated from a Gaussian smearing of 0.2 eV. Each energy had a search for lower electronic states. rev-vdW-DF2's also tested for a magnet, and the other methods have spin only where it found one. In a bond or a structure the slab's atoms are marked (s) and the layer's (l), and z is from the slab's highest atom under the layer alone. Atoms count as bonded within 1.22 times the sum of their covalent radii plus 0.1 Å, and hollows of different stacking aren't told apart. Wavenumbers are with the slab held still, so by the reduced mass the stretch of a bond to one of its atoms is too low, by up to about half where that atom is much the lighter. The layer is held still too, so the stretch of a heavy atom's bond to one of its light atoms can be several times too low. The layer's copies are spectators, and whatever the equation names is added to them. Every structure has that same count, which stay whole on the slab but are arranged anew, and its energy is taken against the layer alone, as its own search arranged it, which needn't be the lowest way. What is added can squeeze the spectators into the rest of a small cell, which can cost more than on a wide face at this coverage. Only a metal atom that is added, bare or in a complex, may bond to spectators, and not if one of its ligands is their like. Any other bond to one counts as another species, and so as another step. Whether such a layer would form, or last at a process's temperature, isn't tested here. Each reactant and product is at its lowest found, in a cell of its own with the whole layer. But PtCl2(CO)2* was sought by landing the free molecule, so a lower form may lie behind a barrier. A path may pass through such a form, and the values still count from the given one.", "the_layer_alone_in_rev-vdW-DF2": {"copies_by_their_bonds": {"N to 1 Si": 6}}, "search": "The learned potential PET-MAD began 18 scans and 40 guesses with the bonds half made, tried tops in 96 further arrangements of the spectators, and refined the lowest. DFT tried 2 of its lowest paths, and a lower one may exist. Moves between sites, of the spectators too, are taken to be faster than the step.", "known_errors": ["Against 15 barriers of small molecules on Ru, Rh, Ir and NiAl, derived from measurements (three are those of functionals that match molecular beams, one of them RPBE), the mean absolute error was 0.41 eV (46% of the mean size) in rev-vdW-DF2, 0.50 (55%) in r²SCAN+rVV10, 0.35 (39%) in optB88-vdW and 0.16 (18%) in RPBE. On average rev-vdW-DF2 put the 7 from the gas 0.56 eV (77%) too low, the 5 splittings on the surface 0.29 eV (31%) too low and the 3 recombinations 0.28 eV (22%) too high. In rev-vdW-DF2, 29 differences between them of over 0.2 eV (0.87 on average) were 58% off, and 86% had the right sign. So rev-vdW-DF2 missed our pass mark (0.2 eV and 25%, with differences under 50% off and 85% right in sign). RPBE met it. Trends between faces are barely tested. No measured case had a halogen, a precursor or a large ligand, or was on Mo or a silicide.", "In all 26 whole reactions that were checked against tabulated enthalpies (of metal halides, carbonyls and RuO₄), all four methods put the way from the gaseous precursor to the film too far uphill, by a mean 1.6 to 1.9 eV a molecule (47% to 57% of the mean size). Their spread doesn't show this error, and how it's shared among the steps is unknown.", "That check is of clean faces. Among spectators only two values were checked, water's binding among O on Ru and CO's barrier to burning among O on Rh (with 0.44 of a layer, against the measured 0.5), and the mean absolute error was 0.18 eV (20% of the mean size) in rev-vdW-DF2, 0.33 (37%) in r²SCAN+rVV10, 0.18 (21%) in optB88-vdW and 0.27 (30%) in RPBE. These are too few for a pass.", "A lower arrangement may exist. A fragment that is no step's reactant has seldom had such a start.", "Of 161 random states and tops on covered faces, a search twice as long from another seed found one lower by over 0.1 eV for 29 (18%), by 1.12 eV at most, and only a higher one for 25. It found one for 1 of the 2 that had none.", "In 14 random cases with no spin in the narrower cells, VASP's r²SCAN+rVV10 gave the saddles' heights over their two ends within 0.008 eV of this program's on average (1.0% of their mean size), and 0.04 eV at worst."], "outcome": "On the lowest proposed path DFT found no saddle, and its start relaxed straight to the products. The top is no stationary point: DFT relaxed it with its reacting coordinates held where PET-MAD's path was highest, and with springs on any other bond within the adsorbate that was about to part.", "in_rev-vdW-DF2": {"apart": {"PtCl2(CO)2*": "C to 1 Si; Cl to 1 Si"}, "along_the_path": {"top": {"eV_against_the_top_on_the_structures_mesh": 0.0, "parting_Pt1–Cl7_Å": 3.31, "bonded": "C to 1 Si; Cl to 1 Si"}, "after": {"eV_against_the_top_on_the_structures_mesh": -0.03, "parting_Pt1–Cl7_Å": 3.16, "bonded": "C to 1 Si; Cl to 1 Si"}}, "at_the_top": {"bonds_to_the_slab_Å": {"C2–Si(s)": [2.02], "Cl7–Si(s)": [2.11]}, "own_bonds_Å": {"Pt1–C2": 2.06, "C2–O3": 1.19, "Pt1–C4": 1.85, "C4–O5": 1.16, "Pt1–Cl6": 2.25}, "bader_charge_e": -1.55, "bader_charges_e": {"Pt1": 0.36, "C2": 0.51, "O3": -1.08, "C4": 0.97, "O5": -1.11, "Cl6": -0.48, "Cl7": -0.72}, "work_function_eV": {"the_layer_alone": 3.67, "with_it": 4.4}, "wavenumbers_cm-1": "18 31 43 51 65 81 99 104 125 136 234 299 302 366 399 433 466 544 575 1729 1993", "to_the_nearest_spectators_Å": ["C4–H(l) 2.24", "O3–H(l) 2.46", "Cl6–H(l) 2.55"], "structure_Å": "Pt1 0.00 0.00 3.45; C2 -0.10 1.40 1.95; O3 -0.45 2.50 2.24; C4 1.61 0.41 4.26; O5 2.48 0.64 4.98; Cl6 -2.18 -0.56 3.38; Cl7 -0.30 -2.90 1.88; Si(s) 0.21 0.95 0.00; Si(s) -0.93 -2.44 -0.08; H(l) 2.58 1.51 2.57; H(l) -1.10 4.81 2.77; H(l) -4.70 -0.14 3.31"}}, "notes": ["On the clean face's lowest proposed path DFT found no saddle, as it only falls towards the products, so there is no top to compare.", "PtCl2(CO)2* is bound differently on the clean face (Pt to 1 Pt and 1 Si; C to 1 Si; Cl to 1 Pt (×2)), so the two faces' values are of unlike states.", "Where a top lies below the reactants or the products, the barrier is only the rise to the higher of those.", "In RPBE the reactant lies above the free molecule at this structure, so barriers and rates from that state mean little there."], "doubts": ["The barrier to getting through the layer from the gas has no estimate here, and may be what limits this step.", "Some of these results are doubtful; see the notes after them."], "notes_on_the_results": {"doubts": ["In rev-vdW-DF2 3 of 6 starts of PtCl2(CO)2* didn't stay as they were. The lowest of those became PtCl(CO)2* + Cl*, 0.66 eV below the given state, which may be short-lived.", "On PET-MAD 21 of 56 starts of PtCl2(CO)2* broke up, so it may split where it reaches the slab, as most of those starts put it in a ready hole in the layer. Its state is only the lowest that stayed whole.", "PtCl2(CO)2* on the clean face has a pose 0.34 eV lower in rev-vdW-DF2 that counts as broken, though its Pt–Cl distance is only 2.81 Å, so its energy depends on where a bond is taken to end.", "In rev-vdW-DF2 4 of 5 starts of PtCl2(CO)2* on the clean face didn't stay as they were. The lowest of those became Pt(CO)2* + 2 Cl*, 2.18 eV below the given state, which may be short-lived.", "On PET-MAD 97 of 112 starts of PtCl2(CO)2* on the clean face broke up, so it may split as it lands. Its state is only the lowest that stayed whole."]}, "run_times": ["a search for a fragment's layers with the learned potential PET-MAD (204 atoms): 10,237 s on 16 vCPUs (AMD EPYC).", "anneals by molecular dynamics, and relaxations with a learned potential, and not DFT (150 atoms): 107 s on one shared H100.", "relaxations with a learned potential, and not DFT (150 atoms): 2 s on one shared H100.", "rev-vdW-DF2 relaxation of a slab in our DFT code, 4 runs (150 atoms): 152 to 258 s each on 16 vCPUs (AMD EPYC).", "rev-vdW-DF2 single point on a slab in our DFT code, with a search for lower electronic states, 4 runs (150 to 157 atoms): 87 to 437 s each on 16 vCPUs (AMD EPYC, Intel Xeon).", "a search for a fragment's poses with the learned potential PET-MAD (103 atoms): 3,797 s on 16 vCPUs (Intel Xeon).", "a search for a step's saddles with the learned potential PET-MAD, 2 runs (103 to 157 atoms): 2,173 to 3,224 s each on 16 vCPUs (AMD EPYC, Intel Xeon).", "a search for a fragment's poses among spectators with the learned potential PET-MAD (157 atoms): 1,150 s on 16 vCPUs (Intel Xeon).", "rev-vdW-DF2 search for a saddle and its ends in our DFT code, with the learned potential PET-MAD choosing the steps (157 atoms): 1,471 s on 16 vCPUs (AMD EPYC).", "r²SCAN+rVV10 single point on a slab in our DFT code, with a search for lower electronic states, 2 runs (150 to 157 atoms): 227 to 489 s each on 16 vCPUs (AMD EPYC, Intel Xeon).", "optB88-vdW single point on a slab in our DFT code, with a search for lower electronic states, 2 runs (150 to 157 atoms): 53 to 71 s each on 16 vCPUs (AMD EPYC, Intel Xeon).", "RPBE single point on a slab in our DFT code, with a search for lower electronic states, 2 runs (150 to 157 atoms): 45 to 121 s each on 16 vCPUs (AMD EPYC, Intel Xeon).", "rev-vdW-DF2 force constants of an adsorbate by finite differences in our DFT code, 2 runs (157 atoms): 577 to 2,102 s each on 16 vCPUs (AMD EPYC, Intel Xeon)."]}